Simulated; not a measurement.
{"formula": "Ge3SiO8", "space_group": "P3_221", "property": "point defect", "of": {"defect": "Al on Ge's site", "site": ["Ge", "3a", 0.2703, 0, "2/3"]}, "method": {"name": "r²SCAN supercell at one k-point, searched from several starting structures in PBEsol, relaxed in VASP, given its energies by single points in our DFT code, corrected for its size, and set against HSE06's band edges, with VASP's changes of energy in a larger supercell of 144 atoms", "program": "VASP 6.6.1 for the supercells' structures, with our DFT code for their energies, our DFT code for the band edges and the permittivity, and pydefect 0.10.1 for the correction", "known_error": "Twenty-four acceptors' levels were 0.26 eV from measured ones on average, and mostly too deep, and localised holes were up to 0.8 eV too deep; formation energies were 0.5 eV off for Schottky and Frenkel pairs, nearly all in halides, and a like calculation of neutral oxygen vacancies was 0.8 eV off; those tests had no larger supercell, with which 21 acceptors' error fell from 0.22 to 0.16 eV. All those tests but the oxygen vacancies' had VASP's energies for the supercells, and not our DFT code's. The cells weren't relaxed again in our DFT code, which would usually change the energies only slightly. A capture's relaxation and emission peak are more sensitive to that."}, "notes": ["The remaining notes are on the crystal's structure and ground state.", "The gap in r²SCAN is typically 20 to 30% too narrow, by our tests."], "caution": "Some of these results are doubtful; see the notes after them.", "structure": {"cell": {"a": 9.944, "c": 5.6}, "sites": [["Ge", "3a", 0.2703, 0, "2/3"], ["Ge", "6c", 0.2274, 0.73, 0.0142], ["Si", "3a", 0.7774, 0, "2/3"], ["O", "6c", 0.0523, 0.7101, 0.109], ["O", "6c", 0.0579, 0.1987, 0.0944], ["O", "6c", 0.1476, 0.4494, 0.4339], ["O", "6c", 0.1943, 0.5485, 0.9233]], "relaxed_in": "r²SCAN", "starting_structure": "an ordered model of a disordered alloy, made by putting other elements into a structure from the Materials Project or the Crystallography Open Database and relaxing it with the learned potential PET-OMat"}, "values": {"host_band_gap_eV": 5.85, "stable_charges": [0, -1], "further_charges_may_be_stable": true, "transition_levels": [{"charges": "0/-1", "above_valence_band_eV": 2.26, "below_conduction_band_eV": 3.59, "kind": "hole localised at the defect"}], "formation_energy_with_fermi_level_at_valence_band_top_eV": {"0": 1.82, "-1": 4.08}, "formation_energy_with_fermi_level_in_mid_gap_eV": 1.15, "growth_for_these_energies": {"favours_the_defect": "most", "chemical_potentials_from_elements_at_0_K_eV": {"Al": -6.67, "Ge": -3.25}, "in_equilibrium_with": ["the phases into which the crystal would decompose, in its place", "O₂ gas at 1000 K and 1 bar", "solid GeO₂ from the Materials Project", "solid Al₂GeO₅ (structure by analogy)"]}, "unpaired_electrons": {"0": 1, "-1": 0}, "capture_of_a_carrier": {"charge_before": 0, "captures": "electron", "zero_phonon_line_eV": 3.59, "relaxation_energy_eV": 1.33, "mean_phonon_energy_meV": 83, "huang_rhys_factor": 16.0, "classical_barrier_to_nonradiative_capture_eV": 0.96, "emission_peak_if_radiative_eV": 2.26, "emission_width_at_300_K_eV": 0.81}}, "ground_state": {"method": "r²SCAN", "program": "our DFT code", "energy_above_hull_meV_per_atom": 51, "magnetic_order": "none"}, "notes_on_the_results": {"notes": ["Charges from +3 to −1 were calculated, in a supercell of 72 atoms whose images lie 9.9 Å apart. There, at one mean-value k-point, away from Γ, VASP relaxed 42 defect structures with PBEsol, and then, with r²SCAN, the best at each charge that the defect held. A relaxation stops, often at its first step in the second functional, once it is predicted to gain under 4 meV more in the first or 8 meV in the second, and that gain is counted. One that runs out of steps may have up to 50 meV left. The size correction (after Kumagai and Oba) uses a static permittivity of 5.5 to 5.7 by axis. Each of two sites of Ge had its own search through the charges. The numbers here are for the site Ge1, on which the defect costs least in r²SCAN, to within 0.05 eV, at a charge of 0.", "Aligned by the mean electrostatic potential, HSE06's valence-band top lies 0.86 eV below r²SCAN's, and its conduction-band bottom 0.37 eV above r²SCAN's, whose gap is 4.63 eV with the supercell's settings. Unless it is said below, a deep level stays put while those edges move, so its depth changes by that edge's shift.", "The formation energies and levels are from single points in our DFT code with r²SCAN, at the same k-point, on the structures that VASP relaxed: the perfect cell's and the defect's at charges of +3, +2, +1, 0 and −1, and also as the trapped hole distorts it. The elements' energies are our DFT code's too, as the chemical potentials are. The structures, the spins, the orbitals that decide which states count, the changes in the larger supercell and the relaxation that follows a capture are VASP's. So are r²SCAN's own gap and band edges above, and the energy by which the perfect crystal traps a carrier, which therefore compares only roughly with the energies here. Any other structure's energy is VASP's, plus the two codes' difference at the nearest of those charges.", "With r²SCAN, VASP also relaxed the states that are stable or nearly so in a larger supercell, of 144 atoms whose images lie 11.4 Å apart, and corrected them likewise. That changed their energies by +0.88 eV at +2, +0.02 eV at 0 with the hole trapped and −0.01 eV at −1. The results include those changes, while the structures, the relaxation that follows a capture and any other state's energy are the first cell's.", "At the level (0/−1) the hole is localised on a single O (one with 1 Al and 1 Si neighbours). Its energy is taken from the orbital that it empties, in the distorted cell with that orbital filled, since r²SCAN would spread it out, and moves with the valence-band top from r²SCAN to HSE06.", "At a charge of −1, it has 4 O at 1.74 Å, where Ge had 4 O at 1.74 Å. At a charge of +2, with one unpaired electron and 97% of the atoms' spin on two O, it has 4 O at 1.68 to 1.83 Å, where Ge had 4 O at 1.74 Å, and 2 Ge atoms have moved 1.3 Å away from the defect's site, and two O have formed a bond of 1.39 Å. At a charge of 0 the defect has the localised hole. 81% of its orbital is on one O. The O's bond to Si, of 1.58 Å, lengthens by 0.11 Å, and its bond to Al, of 1.74 Å, lengthens by 0.13 Å.", "These energies put the crystal 51 meV per atom above its competing phases of other formulas, so it is taken as level with them, which narrows the chemical potentials' range or fixes them.", "At a charge of 0 the defect can capture an electron from the conduction-band bottom, which frees 3.59 eV. The atoms then move, by 2.2 amu^½ Å in mass-weighted distance, and give 1.33 eV to phonons, so the emission peaks at 2.26 eV. Of that relaxation, 0.35 eV is the correction for the cell's size, mostly for the ions' polarisation beyond it. The motion and its forces are only those within the cell. By the forces that set off that motion, the phonons' mean energy is 83 meV, and so the Huang–Rhys factor is 16. That makes the band 0.78 eV wide at half its height in the cold, and 0.81 eV at 300 K. The two states' parabolas cross 0.96 eV up, which is the classical barrier to capture without light. Any error in HSE06's gap passes into these energies. Stiff modes rule the phonons' mean energy, so the Huang–Rhys factor is a lower bound. In our tests in GaN, this method's emission peaks were 0.15 to 0.9 eV too low.", "The levels on the other site are only for information, and are from r²SCAN's energies in the first supercell, counted from HSE06's valence-band top. On Ge2 it costs 0.01 eV more in mid-gap, and has (0/−1) at 2.28 eV.", "States at a charge of +3 and +1 aren't counted, since this method can't put a further, loosely held hole on the same footing as the trapped first one.", "At a charge of +2, but for the move of the valence-band top to HSE06's, holes are bound hardly more deeply than in the perfect crystal, if at all, and may lie on the host. So that charge isn't counted. By this method a hole also traps itself in the perfect crystal, by 0.81 eV, so no more than the rest of its depth binds it to the defect. Whether a charge more positive than 0 is stable isn't known, since that turns on an energy that this method can't give.", "O₂ is taken as no richer than at 1000 K and 1 bar, and all else is at 0 K. With the Fermi level less than 1.78 eV below the conduction-band bottom its energy is below zero, so it would form until it had pushed the Fermi level back. No growth is in equilibrium with so unstable a crystal. Its own atoms' chemical potentials are on average 0.05 eV higher than those that are used, and one element's may be many times that, which would shift the formation energies, but not the levels.", "At a charge of +2 the larger supercell changed the energy by far more than is usual, so the two cells may have relaxed to different structures, and the energies and levels there are less sure. Only the nearest neighbours are listed, so longer bonds may be left out. An element's sites are numbered in the order in which the structure lists them. HSE06 often makes so wide a gap too narrow, by a few tenths of an eV or, in the widest, by over 2 eV, so levels may lie further from one edge or both than is given, and one just inside the true gap may be missed. The edges' error also passes into the formation energies of charged states, and of those with a shallow or localised carrier.", "At one or more charges, the potentials at the distant atoms, on which the correction for the supercell's size is aligned, disagree among themselves. So that correction is unusually uncertain there, and the values that it's likeliest to spoil aren't given."]}, "run_times": {"this_property": ["Our DFT code, r²SCAN single point, 8 runs: from 25 s (72 atoms, 1 k-point) to 78 s (72 atoms, 1 k-point, spin-polarised, charged cell) on 4 vCPUs (Intel Xeon), summing to 6.0 min.", "Our DFT code, HSE06 single point with band energies (36 atoms, 16 k-points, bands at 2 k-points): 92 s on 16 vCPUs (AMD EPYC).", "Our DFT code, r²SCAN single point with band energies, 2 runs (36 atoms, 36 k-points): 26 s (bands at 4 k-points) and 96 s (bands at 12 k-points) on 4 vCPUs.", "Our DFT code, r²SCAN DFPT Γ-point phonons, permittivity and Born charges with their ground state (36 atoms, 36 k-points, further k-points of its own for the field's response): 3.3 min on 16 vCPUs (AMD EPYC).", "pydefect, finite-size charge corrections, 60 runs: 2 to 6 s each on 4 vCPUs, summing to 2.7 min.", "Its runs, timed or not, include those on the perfect crystal, and any on an element, but not those behind its hull of competing phases."]}}